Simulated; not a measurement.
{"conductor": "Mo (bcc)", "boundary": "Σ17 (530)[001] symmetric tilt boundary", "disorientation_deg": 28.1, "guest": "Zn", "series": ["The resistance that guests add to the Σ17 (530)[001] symmetric tilt boundary of Mo (bcc)", "The resistance that Zn adds to conductors' grain boundaries"], "method": "Landauer transmission at zero bias between two semi-infinite perfect crystals, from plane-wave PAW DFT in our DFT code, in r²SCAN, PBEsol and LAK (the meta-GGA of Lebeda, Aschebrock and Kümmel), all on one structure. The junction's potential comes from a slab of 92 atoms, with about 15 Å or more of each crystal, k-points that span 38 Å or more, a Gaussian smearing of 0.1 eV and no search for lower electronic states. Each crystal's potential comes from a bulk run of its own. The plane waves fade out smoothly around 450 eV in r²SCAN, 300 eV in PBEsol and 570 eV in LAK. The conductance per area, G, is averaged over the electrons' energies at 300 K, with the atoms at rest, and is summed over 1,150 inequivalent k-points in r²SCAN, which the program refined. With G₁ and G₂ the perfect crystals' ballistic conductances, the specific resistance is 1/G − (1/G₁ + 1/G₂)/2, a formula that takes the arriving electrons' directions to be randomised. 1 fΩ m² is 10⁻¹⁵ Ω m². Those sizes and methods are of the cell with 3.46 guests per nm². The clean boundary has the same cutoffs, in its own repeat.", "structure_found_by": "The clean boundary is flat, ordered and at 0 K. 2,924 trials on interatomic potentials, ranked by the learned potential PET-MAD, proposed its forms. r²SCAN relaxed the best in a periodic bicrystal, whose boundaries are about 13 Å apart, and this is the lowest that ended soundly, or the simplest that ties with it. It was then set between two perfect crystals at r²SCAN's lattice, which were held at the offset of that bicrystal's grains, and r²SCAN relaxed the 20 Å between them again, in a slab with about 7 Å or more of each. At 1.15 guests per nm², a learned potential proposed the guest's sites, r²SCAN relaxed 6 of them, and the lowest sound one was taken. Each denser cell starts from that site in a smaller repeat, with no new search, so it needn't be the lowest form at its coverage, and whether it would form wasn't calculated. Every cell was relaxed as a bicrystal with guests at one of its two boundaries, whose grains could part and slide, and then between perfect crystals as the clean one was. The guests are an ordered array, and not a random one. The dilute guest had no moment over 0.1 μB, so no cell has spin.", "tests": "On 15 ordered grain boundaries in 11 conductors, 25 Å of each crystal in the slab changed the resistance by at most 0.5%. Relaxing a region about 10 Å thicker around each of those boundaries changed its resistance by at most 2%. As a second code, SIESTA with TBtrans repeated 200 of our smaller ordered boundaries in PBEsol, on the same structures and by the same formula. Of those, 95 had a guest, and 183 were drawn at random. It gave no result on 2 more. Our DFT code's whole resistance differed from SIESTA's by a median 1.3%, and by at most 20%. In seven null tests, in which the guest was the host's own atom in a shaken supercell, the resistance came within 1.5% of the clean boundary's, and our margin for a real change is twice that. Without the refined run, what the guests add in the main method moved by a median 0.2% of the clean boundary's resistance, and by at most 3%, in 51 cells of 19 cases. A null test at copper's coherent twin was then 3.6% off, so without that run the margin is 7% at a boundary that reflects under a tenth.", "lab_check": "We found no usable measurement of what a known amount of an impurity adds to a boundary's resistance. On elemental metals' clean boundaries this method missed its lab check, as in earlier studies, since real polycrystals resisted up to several times as much.", "the_dilute_site": {"about": "In r²SCAN, PBEsol and RPBE, on r²SCAN's structures, scaled to each method's lattice, at a fixed length and at 0 K. A negative energy favours the boundary over the guest's lowest site in the bulk. In 20 tests, twice the area moved such an energy by about 0.04 eV on average (3 to 6% of the mean size), and by 0.2 eV at most. The lab check above isn't of these energies.", "sort": "in place of Mo", "distance_from_the_boundary's_plane_A": 0.54, "segregation_energy_eV": {"r²SCAN": -0.55, "PBEsol": -0.43, "RPBE": -0.43}}, "by_coverage": [{"guests_per_nm2": 1.15, "guests'_spacing_along_their_rows_and_between_those_A": [9.5, 9.2], "doubts": ["Some of these results are doubtful; see the notes after them."], "results": {"r²SCAN": {"specific_resistance_fOhm_m2": 0.832, "conductance_per_fOhm_m2": 0.5998, "perfect_crystal's_ballistic_conductance_per_fOhm_m2": 1.2, "percent_of_channels_reflected": 49.9, "program's_estimate_of_the_k_sum's_error_in_the_conductance_percent": 0.8}, "PBEsol": {"specific_resistance_fOhm_m2": 0.786, "conductance_per_fOhm_m2": 0.6271, "perfect_crystal's_ballistic_conductance_per_fOhm_m2": 1.24, "percent_of_channels_reflected": 49.3, "program's_estimate_of_the_k_sum's_error_in_the_conductance_percent": 0.8}, "LAK": {"specific_resistance_fOhm_m2": 0.89, "conductance_per_fOhm_m2": 0.5692, "perfect_crystal's_ballistic_conductance_per_fOhm_m2": 1.15, "percent_of_channels_reflected": 50.7, "program's_estimate_of_the_k_sum's_error_in_the_conductance_percent": 0.8}}, "clean_boundary's_specific_resistance_fOhm_m2": {"r²SCAN": 0.861, "PBEsol": 0.811, "LAK": 0.937}, "added_resistance_fOhm_m2": {"r²SCAN": -0.029, "PBEsol": -0.025, "LAK": -0.046}, "added_as_percent_of_the_clean": {"r²SCAN": -3, "PBEsol": -3, "LAK": -5}, "agreement": "All 3 methods with a value have it lower the resistance, by 3% to 5%.", "in_r²SCAN": {"guest's_neighbours_within_1.25_times_its_shortest_bonds_A": {"Mo": [2.5, 2.5, 2.7, 2.7, 2.82, 2.82, 2.95, 2.96, 2.99, 3.0]}, "widening_over_the_clean_boundary_A": -0.02, "grains'_slide_from_the_start_A": 0.24, "largest_change_in_a_distance_under_3.5_A_from_the_start_A": 0.13, "guest's_Bader_charge_e": -0.35}, "notes_on_the_results": {"doubts": ["In r²SCAN and PBEsol and LAK this cell or the clean one lacks the second, refined self-consistent run, so their difference is less sure."]}}, {"guests_per_nm2": 3.46, "guests'_spacing_along_their_rows_and_between_those_A": [3.2, 9.2], "doubts": ["Some of these results are doubtful; see the notes after them."], "results": {"r²SCAN": {"specific_resistance_fOhm_m2": 0.87, "conductance_per_fOhm_m2": 0.5868, "perfect_crystal's_ballistic_conductance_per_fOhm_m2": 1.2, "percent_of_channels_reflected": 51.0, "program's_estimate_of_the_k_sum's_error_in_the_conductance_percent": 0.8}, "PBEsol": {"specific_resistance_fOhm_m2": 0.836, "conductance_per_fOhm_m2": 0.6083, "perfect_crystal's_ballistic_conductance_per_fOhm_m2": 1.24, "percent_of_channels_reflected": 50.8, "program's_estimate_of_the_k_sum's_error_in_the_conductance_percent": 0.8}, "LAK": {"specific_resistance_fOhm_m2": 0.922, "conductance_per_fOhm_m2": 0.5596, "perfect_crystal's_ballistic_conductance_per_fOhm_m2": 1.16, "percent_of_channels_reflected": 51.6, "program's_estimate_of_the_k_sum's_error_in_the_conductance_percent": 0.7}}, "clean_boundary's_specific_resistance_fOhm_m2": {"r²SCAN": 0.861, "PBEsol": 0.811, "LAK": 0.937}, "added_resistance_fOhm_m2": {"r²SCAN": 0.009, "PBEsol": 0.025, "LAK": -0.014}, "added_as_percent_of_the_clean": {"r²SCAN": 1, "PBEsol": 3, "LAK": -2}, "agreement": "The change is within our margin of 3% in some of the methods.", "in_r²SCAN": {"guest's_neighbours_within_1.25_times_its_shortest_bonds_A": {"Mo": [2.49, 2.49, 2.69, 2.7, 2.76, 2.77, 2.92, 2.92, 3.0, 3.0]}, "widening_over_the_clean_boundary_A": -0.1, "grains'_slide_from_the_start_A": 0.3, "largest_change_in_a_distance_under_3.5_A_from_the_start_A": 0.16, "guest's_Bader_charge_e": -0.38}, "notes_on_the_results": {"doubts": ["In r²SCAN and PBEsol and LAK this cell or the clean one lacks the second, refined self-consistent run, so their difference is less sure."]}}], "the_boundary": {"about": "In r²SCAN, for the clean boundary in the periodic bicrystal. A bond joins atoms within 3.8 Å. An atom is disturbed if its neighbours lie, as a root mean square, over a tenth of the shortest bond from their places in either grain.", "lattice_constants_A": [3.151, 3.151, 3.151], "energy_J_m2": 2.053, "excess_volume_A3_per_A2": 0.22, "repeat's_area_A2": 28.9, "the_boundary's_plane_is": "a glide plane", "disturbed_atoms_per_nm2": 34.6, "net_bonds_missing_per_nm2": 6.9, "shortest_distances_A": {"bicrystal": {"Mo–Mo": 2.45}, "bulk": {"Mo–Mo": 2.73}}}, "structure_at_3.46_guests_per_nm2": {"guest's_place_among_the_atoms_between_counted_from_0": 17, "repeat_in_the_plane_A": [[3.1508, 0.0, 0.0], [-1.5754, 9.186, 0.0]], "lower_crystal": {"fills_the_heights_below_A": 3.354, "vectors_A": [[3.1508, 0.0, 0.0], [1.5754, 9.186, 0.0], [1.5754, 2.1614, 0.5404]], "atoms_A": [["Mo", 0.398, 1.222, 6.326]]}, "atoms_between_A": [["Mo", -1.176, 8.786, 3.622], ["Mo", 1.973, 1.76, 4.167], ["Mo", 0.392, 3.925, 4.703], ["Mo", 1.971, 6.084, 5.246], ["Mo", 0.402, 8.248, 5.794], ["Mo", 0.399, 1.222, 6.324], ["Mo", 1.966, 3.375, 6.868], ["Mo", 0.395, 5.554, 7.404], ["Mo", -1.17, 7.699, 7.948], ["Mo", 1.986, 0.674, 8.499], ["Mo", 0.364, 2.815, 9.014], ["Mo", 1.931, 5.024, 9.514], ["Mo", 0.468, 7.17, 10.184], ["Mo", 0.512, 0.136, 10.57], ["Mo", 1.797, 2.265, 11.306], ["Mo", 0.19, 4.424, 11.519], ["Mo", -0.835, 6.606, 12.595], ["Zn", 0.742, 8.792, 12.598], ["Mo", 1.296, 4.426, 13.675], ["Mo", -0.312, 2.267, 13.886], ["Mo", 0.97, 0.137, 14.624], ["Mo", 1.019, 7.171, 15.009], ["Mo", -0.445, 5.026, 15.678], ["Mo", 1.122, 2.817, 16.179], ["Mo", 2.651, 0.679, 16.692], ["Mo", -0.497, 7.702, 17.246], ["Mo", 1.09, 5.558, 17.789], ["Mo", -0.481, 3.382, 18.325], ["Mo", 1.086, 1.226, 18.871], ["Mo", 1.083, 8.254, 19.394], ["Mo", -0.486, 6.091, 19.948], ["Mo", 1.093, 3.928, 20.492], ["Mo", 2.663, 1.768, 21.025], ["Mo", -0.49, 8.793, 21.57], ["Mo", 1.087, 6.633, 22.105], ["Mo", -0.486, 4.47, 22.647]], "upper_crystal": {"fills_the_heights_above_A": 22.919, "vectors_A": [[-3.1508, 0.0, 0.0], [-1.5754, -9.186, 0.0], [-1.5754, -2.1614, 0.5404]], "atoms_A": [["Mo", -0.489, 6.093, 19.947]]}}, "run_times": ["r²SCAN relaxation between two leads, in our DFT code (62 atoms): 21 s on one H200.", "r²SCAN relaxation of a bicrystal and its third vector, in our DFT code, 2 runs (144 atoms): 219 to 868 s each on 32 vCPUs (Intel Xeon).", "r²SCAN relaxation between two leads, in our DFT code, 2 runs (62 to 186 atoms): 99 to 550 s each on 32 vCPUs (AMD EPYC 9755).", "r²SCAN transmission in our DFT code, 2 runs (92 to 276 atoms): 106 to 452 s each on one H100.", "PBEsol transmission in our DFT code (276 atoms): 339 s on one H100.", "LAK transmission in our DFT code (276 atoms): 520 s on one H100.", "PBEsol transmission in our DFT code, 2 runs (92 atoms): 821 to 1,666 s each on 32 vCPUs (AMD EPYC, Intel Xeon).", "LAK transmission in our DFT code, 2 runs (92 atoms): 1,602 to 1,640 s each on 32 vCPUs (AMD EPYC).", "r²SCAN relaxation of a bicrystal and its third vector, in our DFT code, 2 runs (48 atoms): 49 to 175 s each on 16 vCPUs (AMD EPYC 9755, Intel Xeon 6975P-C).", "r²SCAN transmission in our DFT code (92 atoms): 1,594 s on 32 vCPUs (AMD EPYC)."]}